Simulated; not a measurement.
{"material": "amorphous SnO₂", "defect": "Br in place of O", "method": "These results are calculated by density functional theory, in the hybrid HSE06 unless a key names another functional. The film is modelled by 6 periodic cells, with no surface, which were chosen from 8 for a low energy and a wide gap. First the learned potential PET-MAD-S 1.6 quenched them from the melt at about 60 K/ps, with springs to keep hot anions from pairing. r²SCAN then aged each by keeping whichever of over 100 local disturbances lowered it, and r²SCAN+rVV10 relaxed it to zero stress. Plain r²SCAN then relaxed its atoms once more. Each site is a random O atom of a cell. The film only relaxes about the defect, and isn't melted or annealed with it, so an impurity that was there during growth may be bonded otherwise. Our plane-wave PAW DFT code relaxed each charge at fixed volume and spin, first in r²SCAN (500 eV) from distorted starts and from the neighbouring charges' structures, and then in HSE06 (450 eV) from the best of those, at the k-point (¼, ¼, ¼), with Γ too for the band edges. Spin–orbit coupling and zero-point motion are left out. Charged cells have Kumagai and Oba's correction, and vertical levels that of Gake et al., both in our own code, with the film's dielectric constants from perturbation theory in r²SCAN, at Γ in one to three of its cells.", "known_error": "In our tests, mostly on vacancies, H and main-group guests in oxides and nitrides, a site's thermodynamic level in HSE06 moved by 0.05 eV in VASP at the same structures (root mean square), by 0.2 in a cell four times as large, and by 0.2 with 60% more starts, which moved a mean of six sites by 0.1. Most hardly moved, and a few by 1 eV or more. Those starts moved HSE06's vertical levels by 0.4 eV, and formation energies in both HSE06 and r²SCAN by 0.2, apart from two sites in Si₃N₄. Where we compared them, HSE06's gaps of such cells lay from about 1.5 eV under measured ones (SiO₂ and AlN) to about 1 over (Nb₂O₅), so whether a level near an edge is in a real film's gap isn't settled.", "check_against_measurements": "In HSE06, eleven vertical levels in amorphous oxides were 0.9 eV from measured absorption, photoemission and detrapping energies (root mean square), which misses our bar of 0.6, though an absorption also has the attraction that these leave out. The error in a change was 1.2 eV, against 2.1 for predicting none. HSE06's thermodynamic levels in two silicate glasses failed against redox potentials in melts: under 80% of pairs were in order, and changes were worse than predicting none. A melt compensates each charge and these cells don't, and the errors follow the defect's charge, by about 1 eV for each unit.", "definitions": "A level is the Fermi level at which two relaxed charges are equal in energy, whatever barrier lies between them. A vertical level keeps the atoms of its first charge, and has no attraction between electron and hole. Each method's edges are its own highest filled and lowest empty levels of the same cell with nothing added. They can be tail states, and they and the film's own traps can lie on the miscoordinated atoms that a fast quench leaves. U is the level at which a charge gains an electron less that at which it loses one. It is given only at sites where every carrier is on or beside the defect, so its mean needn't be the difference of the mean levels. A carrier counts as spread if under about half of it lies in a sphere of 15 atoms' volume. So small a cell can't hold a shallow, hydrogen-like state. A state with no unpaired electron is spin-restricted. Each method has its own state of each charge, which is the lowest that it found, except that one with a spread carrier has to be 0.7 eV lower to count, and one with a carrier trapped elsewhere 0.5 eV. Charges that weren't tried can be lower, as the film itself can trap further carriers. A bond is any contact within 0.45 Å of the covalent radii's sum that no third atom bridges at over 80°. Formation energies have the Fermi level at the method's own valence edge, and exchange atoms with solid Br₂ and O₂ molecules. They leave out what the glass itself gained, where undoing the defect shows a gain. An atom's spin or share is that in its Voronoi cell.", "charges_tried": ["+1", "0", "−1"], "site": "1 of 6", "place_angstrom": [10.28, 8.67, 0.26], "bonds_of_the_O_that_was_there_in_r2scan": "Sn at 2.01, Sn at 2.02, Sn at 2.17 Å", "the_host_cells_atoms_by_number_of_bonds_in_r2scan": {"O": {"2": 5, "3": 62, "4": 3}, "Sn": {"5": 4, "6": 29, "7": 2}}, "structure_before_relaxing_made_from_the_r2scan_host": {"lattice_angstrom": [[10.602, -0.053, 0.239], [-0.054, 11.12, -0.264], [0.242, -0.263, 10.924]], "positions_angstrom": {"O1": [1.65, 2.74, 5.68], "O2": [2.66, 5.49, 4.96], "O3": [7.41, 0.37, 5.89], "O4": [7.92, 1.94, 10.71], "O5": [7.89, 7.02, 9.37], "O6": [4.14, 10.23, 9.63], "O7": [2.91, 3.25, 3.35], "O8": [1.44, 6.96, 2.18], "O9": [3.65, 5.37, 1.95], "O10": [7.03, 9.07, 6.51], "O11": [3.47, 8.07, 3.47], "O12": [10.65, 2.33, 10.8], "O13": [3.92, 4.09, 7.29], "O14": [6.04, 5.16, 8.95], "O15": [4.78, 7.56, 8.81], "O16": [5.11, 10.48, 3.61], "O17": [9.92, 7.52, 5.98], "O18": [1.2, 3.6, 8.35], "O19": [5.1, 0.08, 7.73], "O20": [2.6, 2.43, 0.7], "O21": [1.76, 8.04, 5.67], "O22": [6.8, 9.24, 9.36], "O23": [4.66, 9.25, 1.39], "O24": [6.0, 4.23, 0.2], "O25": [6.29, 0.24, 0.86], "O26": [1.23, 9.69, 3.37], "O27": [3.11, 0.75, 3.04], "O28": [4.24, 9.07, 6.22], "O29": [2.21, -0.26, 6.39], "O30": [0.73, 4.78, 10.64], "O31": [10.18, 0.69, 7.74], "O32": [8.98, 3.09, 8.54], "O33": [6.59, 1.6, 3.68], "O34": [6.72, 6.08, 1.84], "O35": [3.02, 1.63, 8.25], "O36": [5.17, 6.5, 6.67], "O37": [0.28, 1.32, 3.95], "O38": [4.67, 1.36, 5.63], "O39": [7.97, 6.03, 4.22], "O40": [9.54, 6.23, 1.57], "O41": [0.48, 0.4, 1.63], "O42": [7.64, 8.59, 0.93], "O43": [5.81, 3.66, 4.88], "O44": [5.17, 2.55, 1.91], "O45": [4.93, 7.05, 0.31], "O46": [6.6, 2.84, 7.31], "O47": [5.47, 1.95, 9.53], "O48": [8.61, 4.67, 10.46], "O49": [2.73, 6.84, 10.25], "O50": [7.82, 0.35, 8.64], "O51": [9.52, 8.58, 3.3], "O52": [3.47, 4.07, 9.98], "O53": [8.45, 3.22, 2.33], "O54": [2.49, 6.27, 7.48], "O55": [9.6, 10.63, 10.35], "O56": [7.67, 5.95, 6.82], "O57": [8.22, 11.07, 2.39], "O58": [10.66, 5.15, 7.08], "O59": [10.64, 6.65, 9.26], "O60": [1.75, 9.07, 8.59], "O61": [0.66, 3.79, 2.19], "O62": [6.53, 8.31, 3.24], "O63": [2.26, 9.52, 0.71], "O64": [1.62, 0.42, 9.66], "O65": [8.85, 3.56, 5.44], "O66": [9.93, 10.46, 5.32], "O67": [9.52, 8.97, 8.14], "O68": [0.2, 5.81, 4.02], "O69": [4.99, 6.31, 4.19], "Sn70": [1.95, 5.13, 3.09], "Sn71": [6.92, 5.88, 10.75], "Sn72": [9.34, 5.52, 5.63], "Sn73": [7.15, 1.9, 1.73], "Sn74": [8.64, 10.34, 6.86], "Sn75": [3.64, 7.3, 5.5], "Sn76": [6.51, 9.97, 2.09], "Sn77": [0.96, 10.14, 10.61], "Sn78": [3.13, 9.88, 2.65], "Sn79": [7.07, 3.28, 9.33], "Sn80": [10.19, 4.69, 9.04], "Sn81": [4.15, 3.81, 0.77], "Sn82": [4.93, 7.07, 2.36], "Sn83": [4.71, 2.22, 7.49], "Sn84": [6.59, 7.56, 7.84], "Sn85": [0.79, 0.98, 5.91], "Sn86": [2.92, 10.64, 7.94], "Sn87": [4.02, 8.39, 10.51], "Sn88": [3.98, 5.65, 8.75], "Sn89": [5.54, 10.44, 5.61], "Sn90": [6.33, 5.49, 5.34], "Sn91": [4.56, 2.13, 3.8], "Sn92": [0.55, 7.86, 4.03], "Sn93": [9.67, 4.19, 1.18], "Sn94": [8.71, 8.8, 10.06], "Sn95": [9.99, 10.62, 3.24], "Sn96": [6.08, -0.03, 9.67], "Sn97": [1.54, 1.96, 2.46], "Sn98": [2.0, 2.49, 9.81], "Sn99": [9.46, 1.25, 9.55], "Sn100": [8.16, 7.27, 2.6], "Sn101": [7.34, 2.36, 5.42], "Sn102": [0.69, 6.99, 0.25], "Sn103": [2.0, 4.42, 6.6], "Sn104": [0.64, 7.77, 7.4], "Br105": [10.28, 8.67, 0.26]}}, "gap_in_hse06_ev": 2.41, "gap_in_r2scan_ev": 1.31, "levels": [{"charges": "+1/0", "above_valence_edge_in_hse06_ev": null, "below_conduction_edge_in_hse06_ev": null, "notes_on_hse06": ["Here there is no value, as a carrier is spread over the cell at charge 0."]}, {"charges": "0/−1", "above_valence_edge_in_hse06_ev": null, "below_conduction_edge_in_hse06_ev": null, "notes_on_hse06": ["Here there is no value, as a carrier is spread over the cell at charge 0 and −1."]}], "states_in_hse06": [{"charge": "+1", "unpaired_electrons": 0, "lowest_of_the_charges_tried_at_fermi_levels": "throughout the gap", "formation_energy_in_r2scan_ev": 2.4, "correction_included_in_hse06_ev": 0.21, "bonds_of_the_added_Br": "Sn at 2.49, Sn at 2.59 Å", "unpaired_electrons_tried_in_either_method": [0], "starts": {"HSE06": 1, "r²SCAN": 6}, "largest_force_ev_per_angstrom": 0.018, "relaxed_positions_of_atoms_that_moved_over_0.15_angstrom": {"O3": [7.31, 0.39, 6.02], "O5": [7.69, 7.33, 9.27], "O6": [3.82, 10.33, 9.57], "O8": [1.65, 6.95, 2.52], "O9": [3.01, 5.2, 1.48], "O10": [6.91, 9.07, 6.61], "O11": [3.7, 8.1, 3.74], "O15": [4.85, 7.49, 8.57], "O16": [5.2, 10.43, 3.76], "O17": [9.74, 7.42, 5.97], "O21": [1.55, 8.13, 5.76], "O22": [6.16, 9.33, 9.89], "O23": [4.77, 9.19, 1.56], "O25": [6.22, 0.33, 1.07], "O28": [3.97, 9.27, 6.44], "O29": [2.01, -0.12, 6.34], "O31": [9.9, 0.77, 7.7], "O34": [6.86, 6.27, 1.64], "O36": [5.25, 6.77, 6.03], "O39": [7.98, 5.9, 4.09], "O40": [9.72, 6.06, 1.88], "O41": [0.65, 0.3, 1.58], "O42": [7.65, 8.8, 0.93], "O43": [5.74, 3.58, 5.04], "O44": [5.2, 2.71, 1.99], "O46": [6.61, 2.71, 7.46], "O47": [5.4, 2.05, 9.69], "O49": [2.92, 6.9, 10.05], "O50": [7.78, -0.11, 9.01], "O56": [7.49, 5.73, 6.59], "O58": [10.59, 5.0, 7.03], "O59": [10.51, 6.63, 9.05], "O60": [1.57, 9.19, 8.53], "O62": [6.68, 8.27, 3.31], "O63": [2.48, 9.47, 0.68], "O64": [1.26, 0.57, 9.52], "O65": [8.89, 3.38, 5.43], "O67": [9.36, 9.07, 8.12], "O68": [0.25, 5.72, 4.15], "O69": [4.92, 5.65, 3.4], "Sn70": [1.98, 4.98, 3.26], "Sn71": [6.92, 5.99, 10.61], "Sn72": [9.27, 5.36, 5.6], "Sn75": [3.4, 7.42, 5.71], "Sn76": [6.61, 10.04, 2.24], "Sn77": [1.18, 10.15, 10.49], "Sn82": [5.13, 7.27, 2.37], "Sn84": [6.59, 7.27, 7.55], "Sn85": [0.6, 1.11, 5.9], "Sn86": [2.85, 10.61, 7.75], "Sn87": [4.3, 8.48, 10.39], "Sn90": [6.2, 5.46, 4.87], "Sn94": [8.23, 9.2, 9.95], "Sn96": [5.83, 0.11, 9.8], "Sn99": [9.54, 1.18, 9.67], "Sn102": [1.57, 6.47, 0.58], "Sn104": [0.33, 7.91, 7.4], "Br105": [10.39, 8.26, 0.49]}}, {"charge": "0", "unpaired_electrons": 1, "carriers": "some spread over the cell", "bonds_of_the_added_Br": "Sn at 2.50, Sn at 2.59 Å", "atoms_with_most_spin": [{"atom": "Sn84", "spin": 0.02, "from_the_added_atom_angstrom": 5.6, "bonds": "O at 2.03, O at 2.03, O at 2.05, O at 2.06, O at 2.09, O at 2.49 Å"}], "unpaired_electrons_tried_in_either_method": [1], "starts": {"HSE06": 3, "r²SCAN": 10}, "largest_force_ev_per_angstrom": 0.012, "relaxed_positions_of_atoms_that_moved_over_0.15_angstrom": {"O3": [7.3, 0.38, 6.01], "O5": [7.69, 7.31, 9.27], "O6": [3.81, 10.33, 9.57], "O8": [1.64, 6.96, 2.52], "O9": [3.01, 5.2, 1.48], "O10": [6.91, 9.07, 6.6], "O11": [3.7, 8.1, 3.74], "O15": [4.85, 7.48, 8.56], "O16": [5.18, 10.43, 3.75], "O17": [9.72, 7.41, 5.97], "O21": [1.54, 8.13, 5.76], "O22": [6.16, 9.32, 9.88], "O23": [4.76, 9.18, 1.55], "O25": [6.2, 0.33, 1.05], "O28": [3.96, 9.26, 6.44], "O29": [1.99, -0.12, 6.34], "O31": [9.89, 0.78, 7.69], "O34": [6.85, 6.26, 1.65], "O36": [5.24, 6.76, 6.03], "O39": [7.97, 5.9, 4.09], "O40": [9.72, 6.07, 1.9], "O41": [0.63, 0.31, 1.57], "O42": [7.64, 8.79, 0.93], "O43": [5.73, 3.57, 5.04], "O44": [5.2, 2.7, 1.99], "O46": [6.61, 2.7, 7.45], "O47": [5.39, 2.06, 9.68], "O49": [2.91, 6.9, 10.04], "O50": [7.77, -0.11, 9.01], "O56": [7.48, 5.71, 6.59], "O58": [10.59, 5.0, 7.03], "O59": [10.51, 6.63, 9.05], "O60": [1.56, 9.2, 8.53], "O62": [6.66, 8.27, 3.31], "O63": [2.46, 9.46, 0.68], "O64": [1.22, 0.58, 9.52], "O65": [8.9, 3.37, 5.42], "O67": [9.35, 9.07, 8.12], "O68": [0.24, 5.72, 4.16], "O69": [4.91, 5.63, 3.4], "Sn70": [1.97, 4.98, 3.26], "Sn71": [6.92, 5.98, 10.62], "Sn72": [9.26, 5.36, 5.6], "Sn75": [3.39, 7.42, 5.71], "Sn76": [6.59, 10.04, 2.24], "Sn77": [1.18, 10.15, 10.49], "Sn82": [5.11, 7.26, 2.36], "Sn84": [6.59, 7.26, 7.54], "Sn85": [0.58, 1.12, 5.9], "Sn86": [2.85, 10.6, 7.74], "Sn87": [4.29, 8.47, 10.39], "Sn90": [6.19, 5.45, 4.87], "Sn94": [8.23, 9.19, 9.95], "Sn96": [5.82, 0.11, 9.8], "Sn99": [9.54, 1.17, 9.67], "Sn102": [1.57, 6.48, 0.58], "Sn104": [0.32, 7.91, 7.4], "Br105": [10.37, 8.26, 0.5]}}, {"charge": "−1", "unpaired_electrons": 0, "carriers": "some spread over the cell", "bonds_of_the_added_Br": "Sn at 2.51, Sn at 2.59 Å", "unpaired_electrons_tried_in_either_method": [0, 2], "starts": {"HSE06": 1, "r²SCAN": 17}, "largest_force_ev_per_angstrom": 0.011, "relaxed_positions_of_atoms_that_moved_over_0.15_angstrom": {"O3": [7.3, 0.38, 6.0], "O5": [7.7, 7.3, 9.27], "O6": [3.8, 10.34, 9.57], "O8": [1.64, 6.96, 2.53], "O9": [3.01, 5.21, 1.48], "O11": [3.7, 8.1, 3.74], "O15": [4.86, 7.48, 8.55], "O17": [9.71, 7.41, 5.96], "O21": [1.53, 8.13, 5.75], "O22": [6.16, 9.31, 9.87], "O23": [4.75, 9.18, 1.54], "O25": [6.19, 0.33, 1.03], "O28": [3.95, 9.27, 6.44], "O29": [1.98, -0.12, 6.33], "O31": [9.87, 0.8, 7.68], "O34": [6.85, 6.26, 1.65], "O36": [5.24, 6.76, 6.02], "O39": [7.97, 5.9, 4.09], "O40": [9.71, 6.07, 1.91], "O41": [0.63, 0.31, 1.56], "O42": [7.63, 8.79, 0.94], "O43": [5.73, 3.56, 5.04], "O44": [5.2, 2.7, 1.98], "O46": [6.61, 2.69, 7.44], "O47": [5.39, 2.06, 9.67], "O49": [2.91, 6.91, 10.03], "O50": [7.76, -0.1, 9.0], "O56": [7.48, 5.69, 6.59], "O58": [10.59, 5.01, 7.03], "O59": [10.51, 6.64, 9.04], "O60": [1.56, 9.21, 8.53], "O63": [2.46, 9.47, 0.67], "O64": [1.19, 0.6, 9.51], "O65": [8.91, 3.37, 5.42], "O67": [9.35, 9.07, 8.12], "O68": [0.24, 5.72, 4.16], "O69": [4.91, 5.62, 3.39], "Sn70": [1.97, 4.99, 3.25], "Sn71": [6.92, 5.97, 10.61], "Sn72": [9.26, 5.36, 5.6], "Sn75": [3.39, 7.42, 5.7], "Sn76": [6.58, 10.04, 2.23], "Sn77": [1.18, 10.16, 10.47], "Sn82": [5.1, 7.25, 2.36], "Sn84": [6.6, 7.26, 7.53], "Sn85": [0.57, 1.13, 5.89], "Sn86": [2.85, 10.61, 7.73], "Sn87": [4.29, 8.47, 10.38], "Sn90": [6.19, 5.45, 4.86], "Sn94": [8.22, 9.19, 9.94], "Sn96": [5.82, 0.11, 9.8], "Sn99": [9.54, 1.18, 9.66], "Sn102": [1.58, 6.49, 0.58], "Sn104": [0.31, 7.92, 7.39], "Br105": [10.37, 8.27, 0.5]}}]}